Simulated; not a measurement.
{"formula": "AuInSe2", "space_group": "C2", "property": "Bader charges", "method": {"name": "r²SCAN+rVV10, with Bader's analysis of the density", "program": "our DFT code", "known_error": "In our tests on over 100 crystals, our DFT code's and VASP's mean charges of an element differed by 0.01 e in the median, and by about 0.3 e at most, in perchlorates, where our DFT code's match a calculation with all the electrons."}, "notes": ["A Bader charge is not an oxidation state: in a salt it's usually smaller, and in an alloy it also counts how the atoms share the space.", "Our own script averages the atoms' charges, and gives any maximum of the density on a bond between two like atoms of a non-metal or metalloid to those atoms.", "The values leave out spin–orbit coupling.", "The remaining notes are on the crystal's structure and ground state.", "The gap in r²SCAN+rVV10 is typically 20 to 30% too narrow, by our tests."], "caution": "The crystal's structure or ground state is in some doubt; see the notes after the results.", "structure": {"cell": {"a": 5.088, "b": 6.443, "c": 6.415, "beta": 91.48}, "sites": [["Au", "2a", 0, 0, 0], ["In", "2b", 0, 0.7433, 0.5], ["Se", "4c", 0.1688, 0.4384, 0.2577]], "relaxed_in": "r²SCAN+rVV10", "starting_structure": "a calculated one from the Alexandria database"}, "values": {"mean_charges_e": {"Au": 0.01, "In": 1.11, "Se": -0.56}, "mean_basin_volumes_Å3": {"Au": 27.7, "In": 20.3, "Se": 28.6}}, "ground_state": {"method": "r²SCAN+rVV10", "program": "our DFT code", "energy_above_hull_meV_per_atom": 64, "magnetic_order": "none"}, "notes_on_the_results": {"notes": ["The remaining notes are on the crystal's structure and ground state.", "Another structure of this formula, one from OQMD in space group I-42m, lies 49 meV per atom below the crystal."]}, "run_times": {"this_property": ["Our DFT code, r²SCAN+rVV10 single point with Bader charges (4 atoms, 360 k-points): 26 s on 4 vCPUs (Intel Xeon)."]}}